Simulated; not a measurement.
{"formula": "Ca2La3NpN6", "space_group": "P-1", "property": "plasma frequency and Fermi velocity", "method": {"name": "r²SCAN", "program": "The DFT code and BoltzTraP2 26.3.1", "known_error": "In our tests on 28 metals, its plasma frequencies missed the measured ones by 13% in the median and were mostly too high, most of all in the magnets Fe and FeSn, at 1.7 and 2.6 times the measured."}, "notes": ["In reality an actinide's 5f bands are much changed by spin–orbit coupling and by correlation, which are left out, so these figures are only a rough guide wherever those bands reach the Fermi level.", "These are the figures of the magnetic order that is given, and can change much with that order.", "The remaining notes are on the crystal's structure and ground state.", "A partly filled 5f shell has several states in r²SCAN, and a calculation can end in one that is up to 0.1 eV per atom above the lowest, with another gap and another ranking of the magnetic orders. In our tests, r²SCAN's volumes for metals with moments on uranium, plutonium or americium ran from 6% too small to 15% too large. An order of the 5f electrons can distort a crystal far more here than it really does: in our tests it strained a cubic one by 3.5%.", "The ground state's moments on neptunium are the spins alone, without the orbital moments that spin–orbit coupling brings. The real moments on neptunium, and their order, may be quite different, and in many such metals they vanish.", "DFT can miss strong correlation in the 5f bands of neptunium, so the real states at the Fermi level may be quite different.", "r²SCAN can give a metal moments that are too large, or that the real one lacks, and can choose the wrong order."], "caution": "Some of these results are doubtful; see the notes after them.", "values": {"plasma_frequency_eV": null, "rms_fermi_velocity_1e5_m_per_s": null, "resistivity_times_mean_free_path_1e-16_ohm_m2": null, "spin_polarisation_of_current_percent": null}, "structure": {"cell": {"a": 6.21, "b": 6.286, "c": 6.295, "alpha": 70.46, "beta": 60.47, "gamma": 80.17}, "sites": [["Ca", "2i", 0.3301, 0.5, 0.839], ["La", "1a", 0, 0, 0], ["La", "2i", 0.3313, 0.001, 0.3303], ["Np", "1g", 0, 0.5, 0.5], ["N", "2i", 0.0012, 0.247, 0.2722], ["N", "2i", 0.2752, 0.2928, 0.5709], ["N", "2i", 0.3127, 0.7505, 0.1088]], "relaxed_in": "r²SCAN", "starting_structure": "a calculated one from the Alexandria database"}, "ground_state": {"method": "r²SCAN", "program": "dft", "energy_above_hull_meV_per_atom": 39, "magnetic_order": "ferromagnetic", "kind_of_order_is_decided_in_this_method": false}, "notes_on_the_results": {"notes": ["The sums over the Fermi surface are at 300 K, without spin–orbit coupling. The plasma frequency is Drude's, unscreened. All electrons are taken to have one mean free path λ, which isn't calculated. Correlations that make electrons heavier are left out. The figures below failed a check, so they are only a guide, and aren't given as values.", "The plasma frequency is 0.27 eV at 21° from b, 0.12 at 10° from the normal to the ab plane and 0.06 at 23° from [1−10], with a root mean square of 0.17. The root-mean-square velocity is 2.08 × 10⁵ m/s.", "The resistivity times λ is 1800 × 10⁻¹⁶ Ω m² at 21° from b, 6900 at 9° from the normal to the ab plane and 19000 at 23° from [1−10], with a harmonic mean of 3900. A product of over 999 isn't given as a value, since it is only rough, and the k-mesh's noise can make it far too low.", "The mean plasma frequency is 0.17 eV for the majority spin and 0.02 eV for the minority spin, which add in squares. In these sums the two spins have 0.00 and 0.00 states per eV and atom. With one relaxation time, the current's spin polarisation is 97%, in favour of the majority spin.", "With under 0.02 states per eV and atom at the Fermi level the sums are unsure, since the k-meshes may miss or misjudge such small pockets of carriers. The valence and conduction bands overlap by next to nothing, if at all, so the number of carriers depends strongly on the temperature.", "These figures aren't quite converged: between the two densest k-meshes that were used, the lowest, the middle and the highest plasma frequency differ by 0.00, 0.00 and 0.01 eV, and their root mean square by 4%.", "A plasma frequency under 0.2 eV may be mostly the k-mesh's noise.", "A check of the slopes at some points suggests that the interpolation makes the plasma frequency about 4% too low.", "The remaining notes are on the crystal's structure and ground state.", "The crystal's relaxation began in space group C2/m with 12 atoms in the primitive cell, and didn't keep that symmetry.", "The magnetic order is undecided, since the lowest states are too close to rank with confidence.", "The ground state's bands, in r²SCAN, touch or overlap only slightly, and that functional can close a real gap."]}, "run_times": {"this_property": ["r²SCAN single point with band energies, 28 runs (12 atoms, 504 k-points, spin-polarised): from 84 s (bands at 841 k-points) to 6.2 min (bands at 882 k-points) on 16 vCPUs, summing to 1.7 h.", "BoltzTraP2, band interpolation and Boltzmann transport, 3 runs (12 atoms, 3 bands): from 3 s (226 irreducible k-points) to 8 s (1,576 irreducible k-points) on 4 vCPUs (AMD EPYC), summing to 14 s.", "BoltzTraP2, band interpolation and Boltzmann transport, 2 runs (12 atoms, 3 bands): 51 s (4,411 irreducible k-points) and 6.8 min (12,616 irreducible k-points) on 32 vCPUs.", "Together these used 32 vCPU-hours."]}}